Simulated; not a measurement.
{"formula": "Ni3Al", "space_group": "Pmmn", "property": "orbital make-up of the electronic states", "method": {"name": "r²SCAN, with Löwdin's projections of the states", "program": "our DFT code", "known_error": "In our tests on 61 crystals, our DFT code and VASP agreed within 0.05 eV on a centre and 1 point on a share nine times in ten, but another choice of orbitals often changes a share by 10 to 60% of itself, and typically moves a centre by 0.1 eV, or by 0.3 for an early metal's d and 0.7 for a metal's p."}, "notes": ["Our DFT code projects the states on free atoms' orbitals, made orthogonal by Löwdin's method, and our own script averages over energy, so counts and shares are approximate.", "A shell's centre is the mean energy of the middle 80% of its filled states, over all its element's atoms, and its marks are the means around their 10% and 90% points. Its count includes its share of the bonds, so a formally empty shell has one too.", "Energies are from the Fermi level, and states are counted down to −12 eV, or −17 for Al 3p. A shell may have gaps between its marks, so its centre is a mean and needn't be a level. Weight in a distant band can pull a mark far out, and the centre too.", "Densities of states are of both spins, and are converged to about 5%, except beside narrow peaks and in dips. Those at the Fermi level are averaged over about 0.1 eV, so beside a steep edge they take in its tail.", "The rest of the states lies in shells that aren't named, such as most elements' outer s, or in no orbital, as between the atoms. Most metals' empty p shells aren't projected on, so their neighbours' counts and shares take in part of that weight."], "caution": "The crystal's structure or ground state is in some doubt; see the notes after the results.", "values": {"filled_shells": {"Ni 3d": {"electrons_per_atom": 8.9, "centre_eV": -1.93, "lower_mark_eV": -3.8, "upper_mark_eV": -0.5}, "Al 3p": {"electrons_per_atom": 2.5, "centre_eV": -4.04, "lower_mark_eV": -7.1, "upper_mark_eV": -1.3}}, "states_at_the_fermi_level_per_eV_per_atom": 0.87, "mean_states_per_eV_per_atom_in_ranges_from_the_fermi_level": {"−1.5 to 0 eV": 1.89, "−0.3 to 0 eV": 1.17, "0 to 0.3 eV": 0.59, "0 to 1.5 eV": 0.42}, "shares_at_the_fermi_level_percent": {"Ni 3d": 86, "Al 3p": 6, "the rest": 8}, "states_at_the_fermi_level_per_eV_per_atom_of_its_element": {"Ni 3d": 1.0, "Al 3p": 0.22}}, "structure": {"origin_choice": 2, "cell": {"a": 4.049, "b": 5.065, "c": 4.295}, "sites": [["Ni", "2a", 0.25, 0.25, 0.1826], ["Ni", "4e", 0.25, 0.5032, 0.6723], ["Al", "2b", 0.25, 0.75, 0.1725]], "relaxed_in": "r²SCAN", "starting_structure": "a calculated one from the Alexandria database"}, "ground_state": {"method": "r²SCAN", "program": "our DFT code", "energy_above_hull_meV_per_atom": 46, "magnetic_order": "antiferromagnetic", "kind_of_order_is_decided_in_this_method": false}, "notes_on_the_results": {"notes": ["Within 1.5 eV of the Fermi level the density of states, per eV and atom and averaged over about 0.1 eV, is highest (2.75) at −0.95 eV. It stays above half of that from −2.33 to −0.23 eV, which reaches beyond those 1.5 eV. Within 1.5 eV of the Fermi level it is lowest (0.32) at the upper end of that range.", "The remaining notes are on the crystal's structure and ground state.", "The crystal lies 46 meV per atom above another structure of this formula, one from the Materials Project in space group Pm-3m.", "The magnetic order is undecided, since the lowest states are too close to rank with confidence. DFT often gives a metal weak moments that the real one lacks, so this one's may not be real."]}, "run_times": {"this_property": ["Our DFT code, r²SCAN single point with density of states (16 atoms, 252 k-points, 1,664-point k-mesh for the density of states, spin-polarised): 54 s on 16 vCPUs (AMD EPYC)."]}}